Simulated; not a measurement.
{"formula": "K6WP4", "space_group": "P6_3mc", "property": "relaxed structure and formation energy", "method": {"name": "r²SCAN+rVV10", "program": "dft"}, "notes": ["A learned potential took the relaxation's first steps, and DFT finished it. No distortion of lower symmetry was looked for, except any that an order of spins or orbitals brings, so the crystal may be unstable against one.", "The values with spin–orbit coupling rest on a further run, with no atom moved. All the others leave it out.", "The hull is built from a list of measured and predicted phases of these elements, in the same method. Most of those were relaxed by a learned potential and then loosely by DFT, which in a few left the potential's cell as it was.", "In our tests the cohesive energies of 22 transition metals missed by 0.4 eV per atom on average, and a compound carries its elements' errors in proportion.", "A label such as K1 counts that element's sites, in the structure's order.", "The formation energy is relative to bcc K, bcc W and black P (measured enthalpies usually start from red P or else from white P, which lies higher).", "Our list of phases has no other structure of this formula, so none was compared.", "The gap in r²SCAN+rVV10 is typically 20 to 30% too narrow, by our tests."], "structure": {"cell": {"a": 9.984, "c": 7.904}, "sites": [["K", "6c", 0.1459, 0.8541, 0], ["K", "6c", 0.468, 0.532, 0.3154], ["W", "2b", "1/3", "2/3", 0.7069], ["P", "2b", "1/3", "2/3", 0.9982], ["P", "6c", 0.2058, 0.7942, 0.6139]], "relaxed_in": "r²SCAN+rVV10", "before_relaxation": {"source": "a calculated one from the Alexandria database", "space_group": "P6_3mc", "cell": {"a": 10.069, "c": 8.027}, "sites": [["K", "6c", 0.1462, 0.8538, 0], ["K", "6c", 0.4673, 0.5327, 0.32], ["W", "2b", "1/3", "2/3", 0.7107], ["P", "2b", "1/3", "2/3", 0.9999], ["P", "6c", 0.2058, 0.7942, 0.6186]]}}, "values": {"formation_energy_eV_per_atom": -0.553, "energy_above_hull_meV_per_atom": 0, "cohesive_energy_eV_per_atom": 3.11, "band_gap_eV": 1.15, "gap_is_direct": false, "least_direct_gap_eV": 1.25, "density_g_per_cm3": 2.64, "volume_Å3_per_atom": 31.01, "magnetic_order": "none", "formation_energy_with_spin_orbit_eV_per_atom": -0.549, "band_gap_with_spin_orbit_eV": 1.14, "least_direct_gap_with_spin_orbit_eV": 1.24, "dimensions_of_bonding": 3, "is_polar": true, "nearest_neighbours_Å": {"W–P": 2.3, "K–P": 3.22}, "neighbours": {"K1": "4 P (1 at 3.22, 1 at 3.24 and 2 at 3.30 Å) [KP₄, with angles of 71, 103, 109 and 139°]", "K2": "6 P at 3.27 to 3.73 Å, 1 W at 3.54 Å and 2 K at 3.65 Å", "W": "4 P (1 at 2.30 and 3 at 2.32 Å) [WP₄ tetrahedron]", "P1": "1 W at 2.30 Å and 9 K (3 at 3.24, 3 at 3.42 and 3 at 3.73 Å)", "P2": "1 W at 2.32 Å and 7 K at 3.22 to 3.41 Å"}, "lowest_mixture_of_other_formulas": [{"formula": "K5P4", "space_group": "C2/m", "share_of_atoms": 0.701, "formation_energy_eV_per_atom": -0.547, "structure_is_by_analogy": true}, {"formula": "K3P", "space_group": "P6_3/mmc", "share_of_atoms": 0.208, "formation_energy_eV_per_atom": -0.36, "structure_is_from": "the Materials Project"}, {"formula": "W", "share_of_atoms": 0.091}], "energy_above_that_mixture_meV_per_atom": -95}, "notes_on_the_results": {"notes": ["The relaxed crystal is itself among the listed phases, one built by analogy with a form of Na₆WP₄.", "No moments survive from a start with parallel spins.", "The band gap is indirect, from Γ to K. The least direct gap lies at K."], "on_the_method": {"known_error": "On compounds with a large volume per atom in our tests, it missed measured formation enthalpies by 0.06 eV per atom and volumes by 1.7% on average. Its competing phases and elements may have used any of our builds. Put on one zero, their energies agreed within 0.13 meV per atom in nine of ten, but about one magnetic run in fifty ended in another state."}}, "run_times": {"relaxation_and_ground_state": ["The learned potential PET-MAD, first guess at the structure, which DFT may not use (22 atoms): 12 s on 4 vCPUs (AMD EPYC).", "r²SCAN+rVV10 single point, 2 runs (22 atoms): 12 s (12 k-points) and 44 s (3×3×3 k-mesh, spin-polarised) on 4 vCPUs.", "r²SCAN+rVV10 single point (22 atoms, 80 k-points): 11 s on 16 vCPUs (AMD EPYC).", "r²SCAN+rVV10 relaxation (22 atoms, 3×3×3 k-mesh, 6 steps): 15 s on 16 vCPUs (Intel Xeon).", "r²SCAN+rVV10 single point with band energies, 2 runs (22 atoms, 3×3×3 k-mesh): 10 s (bands at 18 k-points) and 19 s (bands at 41 k-points) on 16 vCPUs (AMD EPYC).", "r²SCAN+rVV10+SOC single point with band energies (22 atoms, 12 k-points, bands at 8 k-points): 22 s on 16 vCPUs (AMD EPYC).", "Together these used 25 vCPU-minutes."]}}